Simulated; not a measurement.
{"formula": "GdBiO3", "space_group": "Cm", "property": "spontaneous polarisation and its reversal", "method": {"name": "r²SCAN, by the Berry phase along a path from a relaxed non-polar structure, at 0 K", "program": "The DFT code, with our own scripts for that structure, the path, the branch and the barrier", "known_error": "In our tests on 22 ferroelectric phases, the polarisation at 0 K was typically 28% from the one measured at finite temperature and usually too high, by half or more in all five with barriers under 5 meV per atom. At worst it was 6.6 times the measured one in SrBi₂Ta₂O₉ and 3.5 times in Sn₂P₂S₆, or 1.9 and 2.3 times other published values, which we took up only after seeing those misses. No measurement tests the barrier or the field."}, "notes": ["The polarisation is the change from the reference, a non-polar structure halfway to the reversed crystal, on the one branch that the Berry phase follows over 10 points of a path from there to the crystal, which are interpolated and not relaxed. It is the charge that this route carries, and one that moves other atoms, or turns whole molecules, can give another size or the opposite sign.", "The components add as vectors along the cell's oblique axes, and so aren't projections.", "The reference was relaxed with its symmetry held, and is given with its own axes, origin and order of sites.", "The reference is the top of the path. Another route could be easier.", "The ideal field comes from the path's steepest slope of the energy against the polarisation, with the whole crystal turning over at once. Real crystals switch at far lower fields, by moving the walls between domains, if they don't break down first.", "Where a cation has a lone pair, as Pb, Bi and Sn can, r²SCAN can greatly overstate the polar distortion, as it did in PbTiO₃ and Sn₂P₂S₆.", "The values leave out spin–orbit coupling.", "The remaining notes are on the crystal's structure and ground state.", "With spin–orbit coupling a gap in r²SCAN is usually too narrow, so it needn't be nearer the real one than the gap without.", "r²SCAN can choose the wrong magnetic order, or give one to a crystal that really has none."], "caution": "Some of these results are doubtful; see the notes after them.", "values": {"spontaneous_polarisation_μC_per_cm2": 101, "switching_barrier_upper_bound_meV_per_atom": 214, "polar_well_depth_upper_bound_meV_per_atom": null, "ideal_switching_field_upper_bound_MV_per_cm": 35.6, "its_components_along_the_axes_μC_per_cm2": {"a": -77.9, "c": 64.8}, "quanta_between_branches_μC_per_cm2": {"a": 82.8, "c": 41.3}, "shifts_along_the_polarisation_Å": {"Gd": 0.36, "Bi1": 0.91, "Bi2": 0.94, "O1": -0.43, "O2": -0.03, "O3": 0.1, "O4": 0.13}, "reference_band_gap_eV": 1.58, "reference_energy_above_the_crystal_meV_per_atom": 214, "reference_structure": {"space_group": "C2/m", "cell": {"a": 9.015, "b": 9.182, "c": 4.405, "beta": 99.98}, "sites": [["Gd", "4g", 0, 0.2295, 0], ["Bi", "4i", 0.3271, 0, 0.2878], ["O", "2a", 0, 0, 0], ["O", "2b", 0, 0.5, 0], ["O", "4e", 0.25, 0.25, 0], ["O", "4h", 0, 0.3349, 0.5]]}}, "structure": {"cell": {"a": 8.934, "b": 8.694, "c": 4.452, "beta": 89.48}, "sites": [["Gd", "4b", 0, 0.2441, 0], ["Bi", "2a", 0.1872, 0, 0.5162], ["Bi", "2a", 0.7133, 0, 0.64], ["O", "2a", 0.1074, 0, 0.9812], ["O", "2a", 0.4974, 0, 0.856], ["O", "4b", 0.0345, 0.1859, 0.4924], ["O", "4b", 0.2593, 0.3202, 0.9395]], "relaxed_in": "r²SCAN", "starting_structure": "a calculated one from the Alexandria database"}, "ground_state": {"method": "r²SCAN", "program": "dft", "energy_above_hull_meV_per_atom": 72, "magnetic_order": "antiferromagnetic"}, "notes_on_the_results": {"notes": ["The shifts of the crystal's sites run from the reference to the crystal, and are measured from the mean of the O atoms. The largest shift in any direction is 1.31 Å, of Bi.", "The path has a gap at every point that was calculated.", "Another reference, in space group P4/mbm, lies 385 meV per atom above the crystal. Its unrelaxed path's barrier is 385 meV per atom. It gives the same polarisation.", "Another reference, in space group P-1, lies 87.7 meV per atom above the crystal. It gives no polarisation, since the electrons' state and its Berry phase couldn't be followed smoothly to it.", "The calculations for the lowest reference didn't settle, so no depth is given for the polar well.", "The search went on to far references, which take a large shear, or a shift of over 1.2 Å for some atom or 0.56 Å as a root mean square, but any that DFT was given couldn't be relaxed, or changed too far as it relaxed.", "Of three far references that were found, DFT was given only the nearest two.", "The remaining notes are on the crystal's structure and ground state.", "Without spin–orbit coupling, a wide gap in r²SCAN of an oxide of Bi is typically within about 10% of the measured edge of absorption."]}, "run_times": {"this_property": ["r²SCAN relaxation, 12 runs (20 atoms, spin-polarised): from 8 s (30 k-points, 2 steps) to 99 s (324 k-points, 5 steps) on 16 vCPUs (AMD EPYC), summing to 6.4 min.", "r²SCAN single point, 4 runs (20 atoms, spin-polarised): from 17 s (120 k-points) to 73 s (324 k-points) on 16 vCPUs (AMD EPYC), summing to 2.3 min.", "r²SCAN single point with band energies, 8 runs (20 atoms, spin-polarised): from 15 s (108 k-points, bands at 9 k-points) to 50 s (120 k-points, bands at 105 k-points) on 16 vCPUs (AMD EPYC), summing to 4.3 min.", "r²SCAN single point with Berry-phase polarisation, 36 runs (20 atoms, spin-polarised): from 56 s (48 k-points) to 3.1 min (75 k-points) on 16 vCPUs (AMD EPYC), summing to 62 min.", "The learned potential PET-OMat, screening of polarisation-switching paths (20 atoms, 3 paths): 21 s on 4 vCPUs (Intel Xeon).", "Together these used 20 vCPU-hours."]}}